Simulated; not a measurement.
{"formula": "Rb2KBP2", "space_group": "C2/c", "property": "orbital make-up of the electronic states", "method": {"name": "r²SCAN+rVV10, with Löwdin's projections of the states", "program": "our DFT code", "known_error": "In our tests on 61 crystals, our DFT code and VASP agreed within 0.05 eV on a centre and 1 point on a share nine times in ten, but another choice of orbitals often changes a share by 10 to 60% of itself, and typically moves a centre by 0.1 eV, or by 0.3 for an early metal's d and 0.7 for a metal's p."}, "notes": ["Our DFT code projects the states on free atoms' orbitals, made orthogonal by Löwdin's method, and our own script averages over energy, so counts and shares are approximate.", "A shell's centre is the mean energy of the middle 80% of its filled states, over all its element's atoms, and its marks are the means around their 10% and 90% points. Its count includes its share of the bonds, so a formally empty shell has one too.", "Energies are from the valence-band top, and states are counted down to −17 eV. A shell may have gaps between its marks, so its centre is a mean and needn't be a level. Weight in a distant band can pull a mark far out, and the centre too.", "The shares of the highest filled and the lowest empty state are means over any states that are degenerate with them. Those within 0.3 eV can differ, since a flatter band nearby can outweigh that state.", "These states are calculated without spin–orbit coupling, which would split Rb 4p.", "The remaining notes are on the crystal's structure and ground state.", "The gap in r²SCAN+rVV10 is typically 20 to 30% too narrow, by our tests."], "caution": "Some of these results are doubtful; see the notes after them.", "values": {"filled_shells": {"Rb 4p": {"electrons_per_atom": 6.0, "centre_eV": -11.5, "lower_mark_eV": -11.8, "upper_mark_eV": -11.1}, "K 3p": {"electrons_per_atom": 6.0, "centre_eV": -14.56, "lower_mark_eV": -14.6, "upper_mark_eV": -14.5}, "B 2p": {"electrons_per_atom": 2.6, "centre_eV": null, "lower_mark_eV": null, "upper_mark_eV": -1.8}, "P 3p": {"electrons_per_atom": 4.2, "centre_eV": -1.51, "lower_mark_eV": -3.9, "upper_mark_eV": -0.2}}, "shares_within_0.3_eV_of_the_valence_band_top_percent": {"P 3p": 93, "B 2p": 1, "the rest": 6}, "shares_within_0.3_eV_of_the_conduction_band_bottom_percent": {"B 2p": 30, "P 3p": 10, "the rest": 60}, "shares_of_the_highest_filled_state_percent": {"P 3p": 97, "the rest": 3}, "shares_of_the_lowest_empty_state_percent": {"B 2p": 33, "P 3p": 7, "the rest": 60}}, "structure": {"cell": {"a": 9.28, "b": 9.192, "c": 9.252, "beta": 111.08}, "sites": [["Rb", "8f", 0.2036, 0.0507, 0.4836], ["K", "4e", 0, 0.6512, 0.25], ["B", "4e", 0, 0.2875, 0.25], ["P", "8f", 0.1241, 0.2835, 0.1426]], "relaxed_in": "r²SCAN+rVV10", "starting_structure": "a calculated one, made by putting other elements into a structure from the Materials Project or the Crystallography Open Database and relaxing it with the learned potential PET-OMat"}, "ground_state": {"method": "r²SCAN+rVV10", "program": "our DFT code", "energy_above_hull_meV_per_atom": 9, "magnetic_order": "none"}, "notes_on_the_results": {"notes": ["Part of B 2p lies far down, among the s bands, which pull its lower mark down to −9.5 eV, and can pull its centre too, which comes out at −3.78 eV, so neither is given as a value.", "The highest energy at which Rb 4p holds most of the states is −11.26 eV, and the next band begins 0.55 eV above that. The highest energy at which K 3p holds most of the states is −14.46 eV, and the next band begins 2.45 eV above that.", "The rest of the states lies in shells that aren't named, such as most elements' outer s, or in no orbital, as between the atoms. At the conduction-band bottom it is so large that the named shells are a poor description. Most metals' empty p shells aren't projected on, so their neighbours' counts and shares take in part of that weight."]}, "run_times": {"this_property": ["Our DFT code, r²SCAN+rVV10 single point with density of states (12 atoms, 48 k-points, 567-point k-mesh for the density of states): 51 s on 16 vCPUs (Intel Xeon)."]}}